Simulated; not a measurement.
{"formula": "CsI", "space_group": "Pm-3m", "property": "the optical frequencies, with the atoms that move in each", "method": {"name": "lattice dynamics at Γ, starting from the crystal as relaxed in SCAN", "program": "VASP 6.6.1", "run_in": "SCAN", "as_run": ["VASP calculated the vibrations at Γ from displacements in SCAN, for the relaxed crystal."], "in_general": "The harmonic frequencies at the zone centre of the primitive cell are calculated in the ground state's own method and magnetic order, for a metal or an insulator. They leave out the longitudinal shift, anharmonicity and the rest of the zone, so they can't show that a crystal is stable. Against 15 or more crystals' measurements, r²SCAN's and HSE06's highest frequency was typically 2 or 3% off, more if soft. Our DFT code gives the force constants, or VASP the forces on displaced atoms, from which our own scripts take them. The scripts impose the crystal's symmetry and the acoustic sum rule, and find the modes."}, "notes": ["VASP calculated the vibrations at Γ from displacements in SCAN, for the relaxed crystal."], "structure": {"cell": {"a": 4.589}, "sites": [["Cs", "1a", 0, 0, 0], ["I", "1b", 0.5, 0.5, 0.5]], "relaxed_in": "SCAN", "starting_structure": "a measured one from the Crystallography Open Database"}, "values": {"lowest_optical_vibration_at_Γ_in_cm⁻¹": 59, "highest_vibration_at_Γ_without_the_longitudinal_shift_in_cm⁻¹": 59}, "notes_on_the_results": {"notes": ["Optical vibrations at Γ in cm⁻¹: 59 (×3). Its kinetic energy is 51% I and 49% Cs. In a polar crystal these are the transverse frequencies.", "Each element's frequency in cm⁻¹, if one of its atoms moved in every primitive cell, all in step, with the other atoms held, as a root mean square over sites and directions: Cs 41 and I 42. The root mean square of all the frequencies at Γ, with the three acoustic ones as zero, is 42 cm⁻¹."]}, "run_times": {"this_calculation": ["VASP, SCAN forces in one displaced cell for Γ phonons, 4 runs (2 atoms, 5×5×5 k-mesh): 20 to 73 s each on 16 vCPUs, summing to 2.5 min."]}}